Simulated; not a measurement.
{"formula": "TaAgAu2", "space_group": "R3m", "property": "electric field gradients and quadrupole couplings", "method": {"name": "r²SCAN", "program": "dft", "known_error": "These runs use's own PAW data, which differ from the ground state's."}, "notes": ["The gradients are for atoms at rest. Vzz is the tensor's principal value of largest size. A coupling is the size of eQVzz/h, for the isotope's tabulated quadrupole moment Q (Stone, IAEA, INDC(NDS)-0833, 2021). A site's number counts its element's sites in the structure's order.", "Spin–orbit coupling is left out, which can move the gradients at and beside Ta and Au. In our tests it moved some heavy elements' by next to nothing, and Bi's in Bi₂Se₃ by over half."], "caution": "Some of these results are doubtful; see the notes after them.", "structure": {"cell": {"a": 2.944, "c": 28.081}, "sites": [["Ta", "3a", 0, 0, 0], ["Ag", "3a", 0, 0, 0.167], ["Au", "3a", 0, 0, 0.5852], ["Au", "3a", 0, 0, 0.7482]], "relaxed_in": "r²SCAN", "starting_structure": "a calculated one from the Alexandria database"}, "values": {"sites": {"Ta": {"Vzz_1e21_V_per_m2": 12.9, "asymmetry": 0.0, "isotope": "181Ta", "quadrupole_coupling_size_MHz": 992, "highest_NQR_line_MHz": 213}, "Ag": {"Vzz_1e21_V_per_m2": -0.03}, "Au1": {"Vzz_1e21_V_per_m2": -6.66, "asymmetry": 0.0, "Vzz_axis": "along c", "isotope": "197Au", "quadrupole_coupling_size_MHz": 88.1, "highest_NQR_line_MHz": 44.0}, "Au2": {"Vzz_1e21_V_per_m2": -7.72, "asymmetry": 0.0, "Vzz_axis": "along c", "isotope": "197Au", "quadrupole_coupling_size_MHz": 102, "highest_NQR_line_MHz": 51.1}}}, "ground_state": {"method": "r²SCAN", "program": "dft", "energy_above_hull_meV_per_atom": 110, "magnetic_order": "none"}, "notes_on_the_results": {"notes": ["By Löwdin's projections in the DFT code, Au1's d orbitals hold 9.65 electrons, and dxy + dx²−y² − (dxz + dyz)/2 − dz² is +0.06, with z along the axis of Vzz; Au2's d orbitals hold 9.65 electrons, and dxy + dx²−y² − (dxz + dyz)/2 − dz² is +0.06, with z along the axis of Vzz. These counts move charge from anions to cations, so they compare only between sites with like neighbours, and to about 0.03 electron. A positive imbalance makes Vzz more positive, but uneven p orbitals, which aren't counted, often outweigh it.", "The gradient at Au1 and Au2 is less sure than the known error says. Those of linear gold(I) were 11 to 38% too small, and those of square-planar gold(III) up to 1.9 mm/s off, most of all where the measured one is near zero.", "At Ta and Ag, a coarser mesh of k-points may change the gradient by up to a quarter, or by 0.04 × 10²¹ V/m² where it is small.", "At Ag the asymmetry comes out as 0.00. Only Vzz is given as a value, and it shows only that the gradient is near zero, since in a metal so small a one may be mostly the k-mesh's noise."]}, "run_times": {"this_property": ["r²SCAN single point with electric field gradients (4 atoms, 16,000 k-points): 88 s on 4 vCPUs (AMD EPYC).", "r²SCAN single point with electric field gradients on a coarser k-mesh as a check (4 atoms, 5,488 k-points): 49 s on 4 vCPUs (Intel Xeon).", "r²SCAN single point (4 atoms, 3,456 k-points): 39 s on 4 vCPUs (Intel Xeon).", "Together these used 12 vCPU-minutes."]}}